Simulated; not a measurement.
{"formula": "HgSe", "space_group": "F-43m", "property": "relaxed structure and ground state", "method": {"name": "r²SCANh", "program": "dft", "in_general": "The crystal is relaxed with density functional theory in a plane-wave PAW code, using r²SCANh, a hybrid of r²SCAN with a tenth of exact exchange, with spin. DFT starts from a learned potential's guess (PET-MAD or PET-OMat) where that lies near the starting structure, and from the starting structure too where the guess goes far. A few collinear magnetic orders are tried wherever a moment survives, and the relaxation keeps the starting symmetry unless such an order lowers it. All this is at 0 K, for perfectly ordered crystals, without zero-point energy, spin–orbit coupling, a Hubbard U or long-range dispersion forces. Here r²SCAN relaxes each crystal first and searches its magnetic orders. r²SCANh then relaxes it again on a coarser k-mesh, and its energy is corrected to the usual mesh by the change that r²SCAN shows between the two. That leaves an error of about 2 meV per atom in an insulator, and up to 20 in a metal. Where both functionals give a crystal no moments and a gap of over 0.15 eV, and r²SCAN shows that the coarser mesh displaces its structure, that is corrected in the same way."}, "notes": ["r²SCANh began from r²SCAN's result, and ran on a coarser k-mesh. Its energy is corrected to the usual mesh by the change that r²SCAN shows between the two, which in a metal leaves it uncertain by 5 to 20 meV per atom."], "caution": "Some of these results are doubtful; see the notes after them.", "values": {"volume_Å3_per_atom": 29.27, "density_g_per_cm3": 7.93, "formation_energy_eV_per_atom": -0.29, "magnetic_order": "none"}, "structure": {"cell": {"a": 6.164}, "sites": [["Hg", "4a", 0, 0, 0], ["Se", "4c", 0.25, 0.25, 0.25]], "relaxed_in": "r²SCANh", "starting_structure": "a measured one from the Crystallography Open Database", "before_relaxation": {"space_group": "F-43m", "cell": {"a": 6.072}, "sites": [["Hg", "4a", 0, 0, 0], ["Se", "4c", 0.25, 0.25, 0.25]]}}, "measured": ["Measured at an unlisted temperature: a = 6.084 Å (Earley, American Mineralogist 35, 337, 1950; COD 9000047). The relaxed volume is 4.0% larger.", "The calculation began from the structure of COD 1538962 (Inorganic Materials (USSR) 25, 198, 1989)."], "notes_on_the_results": {"notes": ["Relaxed HgSe: space group F-43m, 2 atoms in the primitive cell, 29.27 Å³ per atom, 7.93 g/cm³", "Neighbours: Hg has 4 Se at 2.67 Å [HgSe₄ tetrahedron]. Se has 4 Hg at 2.67 Å.", "Formation energy: −0.290 eV per atom, from bcc Hg (space group Im-3m; r²SCANh puts this form 12 meV per atom lower than α-Hg) and trigonal Se (space group P3_121).", "Magnetism: no moments. No lower state with moments came from a search in r²SCAN.", "r²SCAN had relaxed the crystal to 29.55 Å³ per atom.", "Band gap (r²SCANh): not settled. The run ends with no gap, but an unscreened hybrid keeps a slight overlap of bands that its start had, so a gap of a few tenths of an eV isn't ruled out."]}, "run_times": {"this_calculation": ["r²SCAN single point, 6 runs (2 atoms): from 2 s (9×9×9 k-mesh) to 12 s (1,024 k-points, spin-polarised, light settings) on 4 vCPUs (Intel Xeon), summing to 33 s.", "r²SCAN relaxation, 2 runs (2 atoms): 24 s (15×15×15 k-mesh, 3 steps) and 27 s (12×12×12 k-mesh, 4 steps) on 4 vCPUs (Intel Xeon).", "r²SCANh relaxation (2 atoms, 9×9×9 k-mesh, 4 steps): 67 s on 16 vCPUs (Intel Xeon).", "Together these used 23 vCPU-minutes."]}}